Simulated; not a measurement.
{"fragment": "HCOO", "formula": "CHO2", "covered_by": "dmbd*, 2 in the cell, or 1.3 a nm²", "abbreviations": {"dmbd": "2,3-dimethylbutadiene, C6H10"}, "face": "Ru(0001)", "about": "Part of a network of reactions for the thermal atomic layer deposition of Ru on itself. The slab was cut from the crystal at rev-vdW-DF2's lattice (a = 2.711, c = 4.276 Å), and is 6.4 Å thick, with its lowest 50% of atoms held. In rev-vdW-DF2's tests of this slab with Cl, CO and an adatom, a finer k-mesh than the energies' moved an energy of adsorption by up to 0.01 eV (0.5%), a wider cell (where the site was the same) by 0.01 eV (0.6%), and more held layers by 0.07 eV (3.3%), where the percentages are of those energies' mean size.", "method": "Plane-wave PAW DFT in our DFT code. rev-vdW-DF2 made the structures and vibrations, from starts that learned potentials proposed, and r²SCAN+rVV10, optB88-vdW and RPBE are single points on those structures. optB88-vdW is close kin to rev-vdW-DF2, so their agreement shows little. RPBE has no dispersion, so it binds large fragments too weakly, to the slab and to each other. A star marks what is adsorbed. Energies are electronic, with no zero-point energy unless they say so. PET-MAD ran with D3 dispersion. The slab is Ru100, with its lowest 50 atoms held, in a cell of 1.59 nm² by 25 Å, with a dipole correction. Its k-mesh is 2×2 shifted for structures and 3×3 shifted for energies, which are extrapolated from a Gaussian smearing of 0.2 eV. Each energy had a search for lower electronic states. rev-vdW-DF2's also tested for a magnet, and the other methods have spin only where it found one. In a bond or a structure the slab's atoms are marked (s) and the layer's (l), and z is from the slab's highest atom under the layer alone. Atoms count as bonded within 1.22 times the sum of their covalent radii plus 0.1 Å, and hollows of different stacking aren't told apart. Wavenumbers are with the slab held still, so by the reduced mass the stretch of a bond to one of its atoms is too low, by up to about half where that atom is much the lighter. The layer is held still too, so the stretch of a heavy atom's bond to one of its light atoms can be several times too low. The layer's copies are spectators, and whatever the equation names is added to them. Every structure has that same count, which stay whole on the slab but are arranged anew, and its energy is taken against the layer alone, as its own search arranged it, which needn't be the lowest way. What is added can squeeze the spectators into the rest of a small cell, which can cost more than on a wide face at this coverage. Only a metal atom that is added, bare or in a complex, may bond to spectators, and not if one of its ligands is their like. Any other bond to one counts as another species, and so as another step. Whether such a layer would form, or last at a process's temperature, isn't tested here.", "the_layer_alone_in_rev-vdW-DF2": {"copies_by_their_bonds": {"C to 1 Ru (×2); C to 2 Ru; C to 3 Ru; H to 1 Ru (×2)": 1, "C to 1 Ru (×3); C to 3 Ru": 1}}, "known_errors": ["Against 9 binding energies of H, O and small molecules on Ru, Rh and Ir, derived from measurements, the mean absolute error was 0.33 eV (29% of the mean size) in rev-vdW-DF2, 0.49 (43%) in r²SCAN+rVV10, 0.33 (29%) in optB88-vdW and 0.29 (25%) in RPBE. In rev-vdW-DF2, all of them were too strong. RPBE's error is mostly that of NH₃ and two alkanes, which it binds too weakly or not at all. In rev-vdW-DF2, 7 differences between them of over 0.2 eV (0.61 on average) were 25% off, and 100% had the right sign. So rev-vdW-DF2 missed our pass mark (0.2 eV and 25%, with differences under 50% off and 85% right in sign). Trends between faces are barely tested. No measured case had a halogen, a precursor or a large ligand, or was on Mo or a compound.", "That check is of clean faces. Among spectators only two values were checked, water's binding among O on Ru and CO's barrier to burning among O on Rh (with 0.44 of a layer, against the measured 0.5), and the mean absolute error was 0.18 eV (20% of the mean size) in rev-vdW-DF2, 0.33 (37%) in r²SCAN+rVV10, 0.18 (21%) in optB88-vdW and 0.27 (30%) in RPBE. These are too few for a pass.", "A lower arrangement may exist. A fragment that is no step's reactant has seldom had such a start.", "Of 161 random states and tops on covered faces, a search twice as long from another seed found one lower by over 0.1 eV for 29 (18%), by 1.12 eV at most, and only a higher one for 25. It found one for 1 of the 2 that had none.", "In 14 random cases with no spin in the narrower cells, VASP's r²SCAN+rVV10 gave the saddles' heights over their two ends within 0.008 eV of this program's on average (1.0% of their mean size), and 0.04 eV at worst."], "search": "The learned potential PET-MAD relaxed 73 starts, and then 32 changes to the lowest. Some were set aside, as a spectator broke up (2 starts). Another learned potential relaxed the lowest again. DFT relaxed 4 of the proposed structures.", "reaction": "2 H2O(g) + CH4(g) → HCOO* + 3.5 H2(g)", "its_energy_eV": {"covered": {"rev-vdW-DF2": 0.6, "r²SCAN+rVV10": 0.65, "optB88-vdW": 0.43, "RPBE": 1.61, "range": "1.18 eV, 143% of their mean size (0.22 eV without RPBE)", "signs": "agree"}, "clean": {"rev-vdW-DF2": 0.67, "r²SCAN+rVV10": 0.73, "optB88-vdW": 0.54, "RPBE": 1.57}}, "rise_from_the_clean_face_eV": {"rev-vdW-DF2": -0.08, "r²SCAN+rVV10": -0.08, "optB88-vdW": -0.11, "RPBE": 0.04, "range": "0.15 eV, of values near zero (0.03 eV without RPBE)", "signs": "differ, but only by RPBE's"}, "in_rev-vdW-DF2": {"bonded": "O to 1 Ru (×2)", "bonded_on_the_clean_face": "O to 1 Ru (×2)", "bonds_to_the_slab_Å": {"O1–Ru(s)": [2.13], "O4–Ru(s)": [2.13]}, "own_bonds_Å": {"O1–C2": 1.26, "C2–H3": 1.11, "C2–O4": 1.27}, "bader_charge_e": -0.64, "bader_charges_e": {"O1": -1.13, "C2": 1.56, "H3": 0.06, "O4": -1.14}, "work_function_eV": {"the_layer_alone": 4.05, "with_it": 3.97}, "wavenumbers_cm-1": "100 132 143 298 318 333 743 948 1293 1326 1501 2925", "to_the_nearest_spectators_Å": ["O4–H(l) 2.22", "C2–H(l) 2.76"], "structure_Å": "O1 0.00 0.00 2.04; C2 1.13 0.07 2.60; H3 1.14 0.12 3.71; O4 2.27 0.11 2.03; Ru(s) -0.19 -0.02 -0.08; Ru(s) 2.51 0.01 -0.08; H(l) 4.12 -0.52 3.08; H(l) 1.49 -2.55 1.83"}, "notes": ["Some of the clean face's values are from a cell of another width."], "run_times": ["a search for a fragment's layers with the learned potential PET-MAD (212 atoms): 4,407 s on 16 vCPUs (AMD EPYC).", "anneals by molecular dynamics, and relaxations with a learned potential, and not DFT (132 atoms): 113 s on one shared H100.", "relaxations with a learned potential, and not DFT, 2 runs (132 to 136 atoms): 1 to 2 s each on one shared H100.", "rev-vdW-DF2 relaxation of a slab in our DFT code, 8 runs (132 to 136 atoms): 158 to 1,179 s each on 16 vCPUs (AMD EPYC, Intel Xeon).", "a run of our DFT code that needed more memory (132 atoms): 815 s on 16 vCPUs (AMD EPYC).", "rev-vdW-DF2 single point on a slab in our DFT code, with a search for lower electronic states (132 atoms): 463 s on 32 vCPUs (AMD EPYC).", "a search for a fragment's poses with the learned potential PET-MAD (104 atoms): 648 s on 16 vCPUs (AMD EPYC).", "a search for a fragment's poses among spectators with the learned potential PET-MAD (136 atoms): 801 s on 16 vCPUs (Intel Xeon).", "r²SCAN+rVV10 single point on a slab in our DFT code, with a search for lower electronic states, 2 runs (132 to 136 atoms): 349 to 1,035 s each on 16 vCPUs (AMD EPYC, Intel Xeon).", "optB88-vdW single point on a slab in our DFT code, with a search for lower electronic states, 2 runs (132 to 136 atoms): 102 to 180 s each on 16 vCPUs (AMD EPYC, Intel Xeon).", "RPBE single point on a slab in our DFT code, with a search for lower electronic states, 2 runs (132 to 136 atoms): 103 to 132 s each on 16 vCPUs (AMD EPYC).", "rev-vdW-DF2 single point on a slab in our DFT code, with a search for lower electronic states, 2 runs (132 to 136 atoms): 83 to 894 s each on 16 vCPUs (AMD EPYC).", "rev-vdW-DF2 force constants of an adsorbate by finite differences in our DFT code (136 atoms): 879 s on 16 vCPUs (AMD EPYC)."]}